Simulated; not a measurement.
{"formula": "Rb6MgS4", "space_group": "P6_3mc", "property": "band gap", "method": {"name": "HSE06, without phonons or spin–orbit coupling, but for the values that name the coupling", "program": "dft", "known_error": "In our tests on 150 semiconductors to which it gave 1 to 4 eV, HSE06 missed the measured gap by 0.3 eV on average, and was up to about 1 eV too narrow in ionic ones."}, "values": {"band_gap_eV": 2.94, "gap_type": "direct", "valence_top_at": "Γ", "conduction_bottom_at": "Γ", "least_direct_gap_eV": 2.94, "band_gap_with_spin_orbit_eV": 2.94}, "structure": {"cell": {"a": 10.242, "c": 7.921}, "sites": [["Rb", "6c", 0.1465, 0.8535, 0], ["Rb", "6c", 0.4709, 0.5291, 0.3157], ["Mg", "2b", "1/3", "2/3", 0.7029], ["S", "2b", "1/3", "2/3", 0.0181], ["S", "6c", 0.1989, 0.8011, 0.6056]], "relaxed_in": "r²SCAN+rVV10", "starting_structure": "a calculated one from the Alexandria database"}, "ground_state": {"method": "r²SCAN+rVV10", "program": "dft", "energy_above_hull_meV_per_atom": 0, "band_gap_eV": 2.24, "magnetic_order": "none"}, "notes_on_the_results": {"notes": ["Spin–orbit coupling doesn't change the gap in r²SCAN on this structure, and so is taken not to change HSE06's."]}, "run_times": {"this_property": ["HSE06 single point with band energies (22 atoms, 3×3×3 k-mesh, bands at 4 k-points): 66 s on 32 vCPUs (AMD EPYC).", "r²SCAN single point, 2 runs (22 atoms): 27 s (80 k-points) and 42 s (3×3×3 k-mesh) on 4 vCPUs.", "r²SCAN single point with band energies (22 atoms, 3×3×3 k-mesh, bands at 24 k-points): 12 s on 16 vCPUs (AMD EPYC).", "r²SCAN single point with band energies (22 atoms, 3×3×3 k-mesh, bands at 3 k-points): 53 s on 4 vCPUs (Intel Xeon).", "r²SCAN+SOC single point with band energies (22 atoms, 3×3×3 k-mesh, with a search for the band edges over many further k-points): 89 s on 16 vCPUs (AMD EPYC).", "Together these used 70 vCPU-minutes.", "Of these, the runs added for a study of the band edges with spin–orbit coupling (methods run: r²SCAN, r²SCAN+SOC) used 35 vCPU-minutes.", "A calculation may also rest on runs that weren't added for it."]}}